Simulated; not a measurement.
{"formula": "RhPt2Au", "space_group": "R-3m", "property": "plasma frequency and Fermi velocity", "method": {"name": "r²SCAN", "program": "The DFT code and BoltzTraP2 26.3.1", "known_error": "In our tests on 28 metals, its plasma frequencies missed the measured ones by 13% in the median and were mostly too high, most of all in the magnets Fe and FeSn, at 1.7 and 2.6 times the measured."}, "notes": ["BoltzTraP2 interpolated the bands from 1064 irreducible k-points. The sums over the Fermi surface are at 300 K, without spin–orbit coupling. The plasma frequency is Drude's, unscreened. All electrons are taken to have one mean free path λ, which isn't calculated. Correlations that make electrons heavier are left out.", "These are the figures of the magnetic order that is given, and can change much with that order.", "The remaining notes are on the crystal's structure and ground state.", "The magnetic orders were compared without spin–orbit coupling, which is strong on Rh, and can change which is lowest.", "r²SCAN can give a metal moments that are too large, or that the real one lacks, and can choose the wrong order."], "caution": "The crystal's structure or ground state is in some doubt; see the notes after the results.", "values": {"plasma_frequency_eV": 6.61, "rms_fermi_velocity_1e5_m_per_s": 5.16, "resistivity_times_mean_free_path_1e-16_ohm_m2": 7.12, "lowest_plasma_frequency_eV": 5.64, "highest_plasma_frequency_eV": 7.05, "resistivity_times_mean_free_path_along_best_axis_1e-16_ohm_m2": 6.1, "resistivity_times_mean_free_path_along_worst_axis_1e-16_ohm_m2": 10.7, "spin_polarisation_of_current_percent": -8}, "structure": {"cell": {"a": 2.794, "c": 27.654}, "sites": [["Rh", "3a", 0, 0, 0], ["Pt", "6c", 0, 0, 0.2537], ["Au", "3b", 0, 0, 0.5]], "relaxed_in": "r²SCAN", "starting_structure": "a calculated one from the Alexandria database"}, "ground_state": {"method": "r²SCAN", "program": "dft", "energy_above_hull_meV_per_atom": 48, "magnetic_order": "ferromagnetic", "kind_of_order_is_decided_in_this_method": false}, "notes_on_the_results": {"notes": ["The plasma frequency is 7.05 eV in the ab plane and 5.64 along c, with a root mean square of 6.61.", "The resistivity times λ is 6.10 × 10⁻¹⁶ Ω m² in the ab plane and 10.7 along c, with a harmonic mean of 7.12.", "The mean plasma frequency is 4.49 eV for the majority spin and 4.85 eV for the minority spin, which add in squares. In these sums the two spins have 0.40 and 0.58 states per eV and atom, with root-mean-square velocities of 5.47 and 4.93 × 10⁵ m/s. With one relaxation time, the current's spin polarisation is 8%, in favour of the minority spin.", "The remaining notes are on the crystal's structure and ground state.", "The magnetic order is undecided, since the lowest states are too close to rank with confidence."]}, "run_times": {"this_property": ["r²SCAN single point with band energies, 6 runs (4 atoms, 3,456 k-points, spin-polarised): from 16 s (bands at 320 k-points) to 23 s (bands at 338 k-points) on 16 vCPUs (AMD EPYC), summing to 1.8 min.", "BoltzTraP2, band interpolation and Boltzmann transport, 3 runs (4 atoms, 17 bands): from 31 s (338 irreducible k-points) to 49 s (1,064 irreducible k-points) on 4 vCPUs (AMD EPYC), summing to 1.9 min.", "Together these used 37 vCPU-minutes."]}}